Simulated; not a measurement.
{"formula": "BaMgAg2", "space_group": "R-3m", "property": "relaxed structure and formation energy", "method": {"name": "r²SCAN", "program": "dft", "known_error": "On alloys and other crystals with few anions or none in our tests, it missed measured formation enthalpies by 0.05 eV per atom and volumes by 1.5% on average. Its competing phases and elements may have used any of our builds. Put on one zero, their energies agreed within 0.13 meV per atom in nine of ten, but about one magnetic run in fifty ended in another state."}, "notes": ["A learned potential took the relaxation's first steps, and DFT finished it. No distortion of lower symmetry was looked for, except any that an order of spins or orbitals brings, so the crystal may be unstable against one.", "The hull is built from a list of measured and predicted phases of these elements, in the same method. Most of those were relaxed by a learned potential and then loosely by DFT, which in a few left the potential's cell as it was.", "In our tests the cohesive energies of 22 transition metals missed by 0.4 eV per atom on average, and a compound carries its elements' errors in proportion.", "The states at the Fermi level are averaged over about 0.1 eV.", "The formation energy is relative to bcc Ba, hcp Mg and fcc Ag.", "Our list of phases has no other structure of this formula, so none was compared."], "structure": {"cell": {"a": 4.826, "c": 17.03}, "sites": [["Ba", "3a", 0, 0, 0], ["Mg", "3b", 0, 0, 0.5], ["Ag", "6c", 0, 0, 0.1962]], "relaxed_in": "r²SCAN", "before_relaxation": {"source": "a calculated one from the Alexandria database", "space_group": "R-3m", "cell": {"a": 4.87, "c": 17.001}, "sites": [["Ba", "3a", 0, 0, 0], ["Mg", "3b", 0, 0, 0.5], ["Ag", "6c", 0, 0, 0.1985]]}}, "values": {"formation_energy_eV_per_atom": -0.242, "energy_above_hull_meV_per_atom": 5, "cohesive_energy_eV_per_atom": 2.61, "band_gap_eV": 0.0, "states_at_fermi_level_per_eV_per_atom": 0.52, "unenhanced_sommerfeld_coefficient_mJ_per_K2_per_mol_of_atoms": 1.23, "density_g_per_cm3": 5.47, "volume_Å3_per_atom": 28.63, "magnetic_order": "none", "dimensions_of_bonding": 3, "is_polar": false, "nearest_neighbours_Å": {"Mg–Ag": 2.83, "Ba–Ag": 3.34}, "neighbours": {"Ba": "8 Ag (2 at 3.34 and 6 at 3.64 Å) and 6 Mg at 3.98 Å", "Mg": "6 Ag at 2.83 Å and 6 Ba at 3.98 Å [distorted icosahedron]", "Ag": "3 Mg at 2.83 Å, 3 Ag at 2.96 Å and 4 Ba (1 at 3.34 and 3 at 3.64 Å)"}, "lowest_mixture_of_other_formulas": [{"formula": "BaAg2", "space_group": "P6/mmm", "share_of_atoms": 0.562, "formation_energy_eV_per_atom": -0.291, "structure_is_from": "the Materials Project"}, {"formula": "BaMg4Ag2", "space_group": "P4_2/mnm", "share_of_atoms": 0.438, "formation_energy_eV_per_atom": -0.191, "structure_is_from": "Alexandria"}], "energy_above_that_mixture_meV_per_atom": 5}, "notes_on_the_results": {"notes": ["The BaAg₂ in the mixture lies 7 meV per atom below a measured form, which is in space group Imma (COD 2009180).", "The relaxed crystal is itself among the listed phases, one from Alexandria.", "No lower state came from starting with parallel spins."]}, "run_times": {"relaxation_and_ground_state": ["The learned potential PET-MAD, first guess at the structure, which DFT may not use (4 atoms): 11 s on 4 vCPUs (AMD EPYC).", "r²SCAN single point, 4 runs (4 atoms): from 7 s (320 k-points, light settings) to 9 s (320 k-points, spin-polarised, light settings) on 4 vCPUs (AMD EPYC), summing to 32 s.", "r²SCAN relaxation (4 atoms, 320 k-points, 4 steps): 10 s on 4 vCPUs (AMD EPYC).", "r²SCAN relaxation (4 atoms, 1,936 k-points, 5 steps): 16 s on 16 vCPUs (AMD EPYC).", "r²SCAN single point with band energies (4 atoms, 448 k-points, bands at 196 k-points): 16 s on 4 vCPUs (AMD EPYC).", "Together these used 8.9 vCPU-minutes."]}}